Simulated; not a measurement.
{"property": "how strain changes a hop's barrier", "host": "wurtzite BeO", "formula": "BeO", "defect": "an interstitial C", "symbol": "C_i", "method": "Plane-wave PAW DFT, in a supercell of 224 sites with one k-point away from Γ, Gaussian smearing of 0.01 eV and no symmetry, at 0 K and without vibrations, dispersion or spin–orbit coupling. The starts are the lowest form and the highest saddle of the lowest path for long-range travel that a search with elastic bands had found in r²SCAN, without strain and with an older build. r²SCAN relaxed the atoms to 0.005 eV/Å without strain, and to 0.01 at each strain of the series. The saddle, to twice those forces, came from a minimum-mode search that tested its curvature and order once but not its ends, and was mostly followed by relaxations across that mode and our own Newton steps along it. HSE06 and PBEsol each moved the atoms again, without strain. Each method has its own lattice and elastic constants, and its cutoff's middle is 570 eV in r²SCAN, 510 eV in HSE06 and 510 eV in PBEsol. Each relaxed cell was searched for lower electronic states. A strained one starts from the unstrained structure and magnetic order, so another form may come lower under strain. Dipoles come from the stress less the perfect supercell's, averaged over the defect's own symmetry. Charged formation energies have Kumagai and Oba's correction, with r²SCAN's static permittivity and its slope in the strain. Their dipoles take the band edge's own slope, in place of the program's estimated offset. A barrier is a plain difference of energies.", "known_error": "This kind missed its check against measurements. The main methods missed five measured migration volumes, all small, by 93% of their mean size on average. Only one was in a host with a gap, germanium, where r²SCAN has the right sign but over twice the size. No saddle's anisotropy was checked. A migration volume can depend on the supercell's size, mostly in oxides and Ge. In r²SCAN a larger supercell changed 13 of 77 migration volumes by over 10% and 0.5 Å³, with a median of 19% among those. Ten of them were among the 32 in oxides, and two among the five in Ge.", "definitions": "Strain and stress are positive in tension. The conventional cell's a lies along x and its b in the plane of x and y, and tensors are listed as xx, yy, zz, yz, xz and xy. The elastic dipole is minus the formation energy's slope in the strain, with the atoms' chemical potentials fixed. The relaxation volume is that energy's slope in the pressure, where 1 Å³ is 6.24 meV/GPa. It's the crystal's change of volume at a fixed number of sites. An atom's listed neighbours are only its nearest, and may leave out bonds that are over about a tenth longer. A charged defect's values depend on where its electrons go, and have the Fermi level tied to the valence band's top unless they name the conduction band. Where a strain splits either edge, dipoles and slopes take its mean. The barrier is the saddle's energy over the lowest form's, which needn't lie beside it, and leaves out the defect's formation. The migration dipole is the saddle's less the mean over the lowest form's orientations, and a positive migration volume means that pressure raises the barrier. Under biaxial strain the crystal is a film on the named plane with a free face, and under uniaxial stress a bar along the named direction with free sides, both by linear elasticity. Slopes are for the printed orientation under each equivalent plane or direction. The series takes at each sign the one that lowers the energy most, as if the defect could turn, and does so for the form and the saddle separately, so it gives the easiest copy of this hop, which needn't be enough for long-range travel. The barrier's slopes hold only while a strain splits the lowest form's orientations by less than kT.", "notes": ["Another form lay within 0.15 eV of the lowest, and could fall below it under strain.", "This charge needn't be the stable one at a given Fermi level.", "At a biaxial strain of +2% in r²SCAN, the saddle may have changed its form, as an atom moved 0.58 Å and its energy is 283 meV lower than the stresses account for."], "host_crystal": {"space_group": "P6_3mc", "a_b_c_Å": {"r²SCAN": [2.691, 2.691, 4.371], "HSE06": [2.684, 2.684, 4.357], "PBEsol": [2.692, 2.692, 4.371]}, "volume_per_atom_Å3": {"r²SCAN": 6.85, "HSE06": 6.8, "PBEsol": 6.86}, "bulk_modulus_GPa": {"r²SCAN": 225, "HSE06": 228, "PBEsol": 217}, "elastic_constants_in_r²SCAN_GPa": {"C11": 462, "C12": 125, "C13": 87, "C33": 501, "C44": 149, "C66": 168}, "band_gap_eV": {"r²SCAN": 8.56, "HSE06": 9.65, "PBEsol": 7.52}, "gap_under_pressure_meV_per_GPa": {"r²SCAN": 49.3, "HSE06": 50.0, "PBEsol": 48.1}}, "lowest_form": {"charge": -2, "net_spin_μB": 0, "structure_in_r²SCAN": {"point_group_within_0.1_Å": "m", "in_words": "One C has 1 O at 1.48 Å and 4 Be at 1.66 to 1.76 Å, and lies 0.30 Å from a site of O, which in the perfect crystal has 4 neighbours at a mean 1.65 Å. One Be lies between the sites, with 3 O at 1.65 to 1.69 Å and 1 C at 1.76 Å. One Be has 1 O at 1.45 Å, 2 O at 1.61 Å and 1 C at 1.75 Å, and lies 0.48 Å from a site of Be, which in the perfect crystal has 4 neighbours at a mean 1.65 Å. A site of Be, which in the perfect crystal has 4 neighbours at a mean 1.65 Å, is empty, with 4 O at 1.73 to 1.77 Å from its middle. In all, the count of empty sites is 1, and that of guests and atoms off their own sites 4. The host's other largest moves are O by 0.63 Å.", "nearest_atoms_Å": ["Be 0.43 0.25 -2.02", "O -0.69 -0.40 -1.35", "C 0.21 0.12 -0.29", "Be 0.02 0.01 1.45", "O 0.10 1.66 -2.71", "O 1.49 -0.74 -2.71", "Be 1.52 -0.82 0.05", "Be 0.05 1.73 0.05", "O -1.39 -0.80 1.67", "O 1.47 -0.81 1.72", "O 0.04 1.68 1.72", "O 0.03 0.01 3.99", "O -1.79 -1.03 -3.01"]}, "Bader_charges_and_volumes_in_r²SCAN": "C -1.88 e and 12.8 Å³; Be +1.75 e and 1.4 Å³; Be +1.71 e and 1.4 Å³; the perfect host's Be +1.76 e and 1.4 Å³; the perfect host's O -1.76 e and 12.3 Å³", "elastic_dipole_eV": {"r²SCAN": [36.3, 30.4, 17.2, 1.0, 1.7, 5.1], "HSE06": [36.4, 30.5, 17.9, 1.0, 1.7, 5.0], "PBEsol": [34.2, 29.0, 15.2, 0.5, 0.9, 4.4]}, "relaxation_volume_Å3": {"r²SCAN": 20.0, "HSE06": 19.9, "PBEsol": 19.3}, "relaxation_volume_with_the_Fermi_level_at_the_conduction_band_Å3": {"r²SCAN": 4.1, "HSE06": 3.9, "PBEsol": 3.9}}, "saddle": {"charge": -2, "net_spin_μB": 0, "structure_in_r²SCAN": {"point_group_within_0.1_Å": "1", "in_words": "One C lies between the sites, with 4 Be at 1.58 to 1.85 Å and 1 O at 1.82 Å. One Be has 2 O at 1.53 to 1.57 Å and 1 C at 1.58 Å, and lies 0.61 Å from a site of Be, which in the perfect crystal has 4 neighbours at a mean 1.65 Å. One Be lies between the sites, with 3 O at 1.66 to 1.67 Å and 1 C at 1.85 Å. A site of Be, which in the perfect crystal has 4 neighbours at a mean 1.65 Å, is empty, with 4 O at 1.69 to 1.79 Å from its middle. The host's other largest moves are O by 0.68 Å, Be by 0.48 Å and O by 0.41 Å.", "nearest_atoms_Å": ["Be 0.74 0.12 0.14", "Be -1.24 -0.58 -0.52", "C -1.01 0.65 0.45", "O -2.65 -1.16 -0.72", "O 0.20 -1.18 -0.74", "O 1.45 1.41 -0.60", "O 1.43 -0.16 1.63", "Be -1.15 1.41 1.97", "Be -2.33 1.73 0.10", "O 2.96 -1.03 -0.64", "O -1.17 -0.33 1.98", "O -1.18 1.94 -0.95"]}, "Bader_charges_and_volumes_in_r²SCAN": "C -1.93 e and 12.1 Å³; Be +1.72 e and 1.4 Å³; Be +1.74 e and 1.4 Å³", "elastic_dipole_eV": {"r²SCAN": [22.6, 42.9, 22.1, 4.8, -0.6, 1.9], "HSE06": [22.9, 42.9, 22.5, 4.9, -0.7, 1.9], "PBEsol": [22.0, 40.2, 19.8, 5.2, -0.5, 1.8]}, "relaxation_volume_Å3": {"r²SCAN": 20.8, "HSE06": 20.7, "PBEsol": 20.1}, "relaxation_volume_with_the_Fermi_level_at_the_conduction_band_Å3": {"r²SCAN": 5.0, "HSE06": 4.7, "PBEsol": 4.7}}, "hop": {"largest_moves_between_its_ends": "C by (0.0, -1.0, 1.4) Å", "barrier_eV": {"r²SCAN": 1.55, "HSE06": 1.64, "PBEsol": 1.51}, "migration_dipole_eV": {"r²SCAN": [-10.7, 9.5, 5.0, 4.8, -0.6, 1.9], "HSE06": [-10.5, 9.5, 4.7, 4.9, -0.7, 1.9], "PBEsol": [-9.6, 8.6, 4.5, 5.2, -0.5, 1.8]}, "migration_volume_Å3": {"r²SCAN": 0.9, "HSE06": 0.9, "PBEsol": 0.9}, "slopes_of_the_barrier": {"meV_per_%_of_biaxial_strain": {"(0 0 1)": {"r²SCAN": 30, "HSE06": 27, "PBEsol": 27}}, "meV_per_%_of_strain_under_uniaxial_stress": {"[1 0 0]": {"r²SCAN": 137, "HSE06": 135, "PBEsol": 124}, "[1 1 0]": {"r²SCAN": -73, "HSE06": -73, "PBEsol": -66}, "[0 1 0]": {"r²SCAN": -31, "HSE06": -32, "PBEsol": -28}}}, "classical_rates_with_an_assumed_prefactor_of_1e13_per_s": {"at_400_°C": {"log10_of_hops_per_s": {"r²SCAN": 1.4, "HSE06": 0.7, "PBEsol": 1.7}, "factor_at_1_GPa_of_pressure": {"r²SCAN": 0.91, "HSE06": 0.91, "PBEsol": 0.91}, "range_of_the_methods_in_decades": 1.0}}}, "agreement_of_the_methods": "Each of the defect's volumes and slopes has 3 methods. Of the 9 that aren't close to zero, they agree on every sign, and their range is a median 7% of the largest size.", "series_in_r²SCAN": {"hydrostatic_pressure": {"volume_change_%": [-1.5, 0.0, 1.5], "pressure_GPa": [3.47, 0.0, -3.27], "lowest_form": {"mean_distance_from_C_to_its_1_nearest_O_Å": [1.477, 1.48, 1.484]}, "saddle": {"mean_distance_from_C_to_its_3_nearest_Be_Å": [1.674, 1.678, 1.681]}, "barrier_eV": [1.569, 1.551, 1.531]}, "biaxial_strain_on_(0 0 1)": {"strain_%": [-2.0, -1.0, 0.0, 1.0, 2.0], "stress_GPa": [-12.19, -5.82, 0.0, 5.32, 10.16], "volume_change_per_unit_strain": 1.65, "lowest_form": {"mean_distance_from_C_to_its_1_nearest_O_Å": [1.474, 1.477, 1.48, 1.484, 1.487]}, "saddle": {"mean_distance_from_C_to_its_3_nearest_Be_Å": [1.679, 1.677, 1.678, 1.68, 1.681]}, "barrier_eV": [1.424, 1.506, 1.551, 1.566, 1.21]}, "uniaxial_stress_along_[1 0 0]_unless_another_is_named": {"strain_%": [-1.0, 0.0, 1.0], "stress_GPa": [-4.33, 0.0, 4.08], "volume_change_per_unit_strain": 0.62, "lowest_form": {"direction": ["[0 1 0]", null, "[1 0 0]"], "mean_distance_from_C_to_its_1_nearest_O_Å": [1.479, 1.48, 1.482]}, "saddle": {"direction": ["[1 0 0]", null, "[1 1 0]"], "mean_distance_from_C_to_its_3_nearest_Be_Å": [1.675, 1.678, 1.674]}, "barrier_eV": [1.485, 1.551, 1.511]}}, "run_times": ["r²SCAN relaxation and search for lower states of the perfect supercell, in the DFT code (224 atoms): 176 s on 8 vCPUs (AMD EPYC).", "r²SCAN relaxation and search for lower states, in the DFT code (225 atoms): 167 s on 8 vCPUs (AMD EPYC).", "r²SCAN relaxations and searches for lower states under strain of the perfect supercell, in the DFT code, 5 runs (224 atoms): 192 to 613 s each on 8 vCPUs (AMD EPYC).", "r²SCAN relaxations and searches for lower states under strain, in the DFT code (225 atoms): 1,057 s on 8 vCPUs (AMD EPYC).", "r²SCAN saddle search and search for lower states, in the DFT code (225 atoms): 520 s on 8 vCPUs (AMD EPYC).", "r²SCAN saddle searches and searches for lower states under strain, in the DFT code (225 atoms): 4,210 s on 8 vCPUs (Intel Xeon).", "HSE06 relaxation and search for lower states of the perfect supercell, in the DFT code (224 atoms): 24 s on one H200.", "HSE06 relaxation and search for lower states, in the DFT code (225 atoms): 31 s on one H100.", "HSE06 saddle search and search for lower states, in the DFT code (225 atoms): 86 s on one H100.", "PBEsol relaxation and search for lower states of the perfect supercell, in the DFT code (224 atoms): 72 s on 8 vCPUs (AMD EPYC).", "PBEsol relaxation and search for lower states, in the DFT code (225 atoms): 104 s on 8 vCPUs (Intel Xeon).", "PBEsol saddle search and search for lower states, in the DFT code (225 atoms): 163 s on 8 vCPUs (Intel Xeon)."]}